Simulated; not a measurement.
{"formula": "MgTa2O6", "space_group": "Pbcn", "property": "band gap", "method": {"name": "HSE06, without phonons or spin–orbit coupling, but for the values that name the coupling", "program": "dft"}, "notes": ["HSE06's band edges were sought on its k-mesh, at points where the ground state's bands lie at or near their edges, and where its own levels pointed to a narrower gap. So a place that symmetry doesn't fix is usually taken from those bands, and is only rough.", "The change that spin–orbit coupling makes to the gap is from HSE06 made self-consistent with it.", "Coordinates of k are in the reciprocal axes of the conventional cell."], "values": {"band_gap_eV": 5.79, "gap_type": "indirect", "valence_top_at": "Γ", "conduction_bottom_at": "near k = (0, 0, 0.44)", "least_direct_gap_eV": 5.89, "least_direct_gap_at": "Γ", "band_gap_with_spin_orbit_eV": 5.78, "least_direct_gap_with_spin_orbit_eV": 5.86}, "measured": ["Measured on MgTa2O6 (P42/mnm): band gap 4.28 eV (absorption edge in optical transmission).", "Measured on MgTa2O6 (P42/mnm): optical gap 4.28 eV (at an unstated temperature, from the absorption edge in transmission, on a single crystal)."], "structure": {"cell": {"a": 14.19, "b": 5.713, "c": 5.038}, "sites": [["Mg", "4c", 0, 0.1606, 0.25], ["Ta", "8d", 0.1598, 0.3215, 0.7424], ["O", "8d", 0.0793, 0.1155, 0.5902], ["O", "8d", 0.0962, 0.3952, 0.0712], ["O", "8d", 0.2442, 0.3745, 0.4176]], "relaxed_in": "r²SCAN", "starting_structure": "a guess, made by putting other elements into another crystal's structure, and relaxing or resizing it with learned potentials"}, "ground_state": {"method": "r²SCAN", "program": "dft", "energy_above_hull_meV_per_atom": 0, "band_gap_eV": 4.68, "band_gap_with_spin_orbit_eV": 4.65, "magnetic_order": "none"}, "notes_on_the_results": {"on_the_method": {"known_error": "In our tests on 35 oxides of early transition metals to which it gave over 4 eV, HSE06's gap was always wider than the measured one, mostly an edge of absorption, by 1.0 eV on average."}}, "run_times": {"this_property": ["HSE06 single point with band energies, 2 runs (36 atoms): 29 s (12 k-points, bands at 1 k-point) and 69 s (18 k-points, bands at 8 k-points) on 16 vCPUs (AMD EPYC).", "HSE06+SOC single point with band energies (36 atoms, 12 k-points, bands at 1 k-point): 6.0 min on 8 vCPUs (AMD EPYC).", "Together these used 75 vCPU-minutes."]}}